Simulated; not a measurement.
{"formula": "Rh2InTe", "space_group": "P2_1/c", "property": "orbital make-up of the electronic states", "method": {"name": "r²SCAN, with Löwdin's projections of the states", "program": "our DFT code", "known_error": "In our tests on 61 crystals, our DFT code and VASP agreed within 0.05 eV on a centre and 1 point on a share nine times in ten, but another choice of orbitals often changes a share by 10 to 60% of itself, and typically moves a centre by 0.1 eV, or by 0.3 for an early metal's d and 0.7 for a metal's p."}, "notes": ["Our DFT code projects the states on free atoms' orbitals, made orthogonal by Löwdin's method, and our own script averages over energy, so counts and shares are approximate.", "A shell's centre is the mean energy of the middle 80% of its filled states, over all its element's atoms, and its marks are the means around their 10% and 90% points. Its count includes its share of the bonds, so a formally empty shell has one too.", "Energies are from the Fermi level, and states are counted down to −12 eV, or −17 for In 5s, In 5p, Te 5s and Te 5p. A shell may have gaps between its marks, so its centre is a mean and needn't be a level. Weight in a distant band can pull a mark far out, and the centre too.", "Densities of states are of both spins, and are converged to about 5%, except beside narrow peaks and in dips. Those at the Fermi level are averaged over about 0.1 eV, so beside a steep edge they take in its tail.", "The rest of the states lies in shells that aren't named, such as most elements' outer s, or in no orbital, as between the atoms. Most metals' empty p shells aren't projected on, so their neighbours' counts and shares take in part of that weight.", "These states are calculated without spin–orbit coupling, which would split In 5p and Te 5p."], "structure": {"cell": {"a": 7.933, "b": 6.531, "c": 5.833, "beta": 90.16}, "sites": [["Rh", "4e", 0.1063, 0.2084, 0.0086], ["Rh", "4e", 0.3595, 0.704, 0.4934], ["In", "4e", 0.382, 0.1029, 0.2939], ["Te", "4e", 0.1367, 0.5762, 0.1995]], "relaxed_in": "r²SCAN", "starting_structure": "a calculated one from the Alexandria database"}, "values": {"filled_shells": {"Rh 4d": {"electrons_per_atom": 8.4, "centre_eV": -2.46, "lower_mark_eV": -4.9, "upper_mark_eV": -1.0}, "In 5s": {"electrons_per_atom": 1.2, "centre_eV": -5.69, "lower_mark_eV": -7.7, "upper_mark_eV": -2.4}, "In 5p": {"electrons_per_atom": 1.9, "centre_eV": -3.15, "lower_mark_eV": -7.6, "upper_mark_eV": -0.7}, "Te 5s": {"electrons_per_atom": 1.7, "centre_eV": -12.85, "lower_mark_eV": -13.7, "upper_mark_eV": -7.8}, "Te 5p": {"electrons_per_atom": 3.8, "centre_eV": -5.03, "lower_mark_eV": -6.9, "upper_mark_eV": -1.5}}, "states_at_the_fermi_level_per_eV_per_atom": 0.3, "mean_states_per_eV_per_atom_in_ranges_from_the_fermi_level": {"−1.5 to 0 eV": 0.8, "−0.3 to 0 eV": 0.39, "0 to 0.3 eV": 0.37, "0 to 1.5 eV": 0.41}, "shares_at_the_fermi_level_percent": {"Rh 4d": 57, "Te 5p": 18, "In 5p": 14, "Te 5s": 3, "In 5s": 3, "the rest": 5}, "states_at_the_fermi_level_per_eV_per_atom_of_its_element": {"Rh 4d": 0.34, "In 5s": 0.034, "In 5p": 0.17, "Te 5s": 0.038, "Te 5p": 0.21}}, "ground_state": {"method": "r²SCAN", "program": "our DFT code", "energy_above_hull_meV_per_atom": 43, "magnetic_order": "none"}, "notes_on_the_results": {"notes": ["Within 1.5 eV of the Fermi level the density of states, per eV and atom and averaged over about 0.1 eV, is highest (1.79) at the lower end of that range. Within 1.5 eV of the Fermi level it is lowest (0.30) at the Fermi level."]}, "run_times": {"this_property": ["Our DFT code, r²SCAN single point with density of states (16 atoms, 180 k-points, 990-point k-mesh for the density of states): 1.7 min on 16 vCPUs (AMD EPYC)."]}}